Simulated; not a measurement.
{"formula": "WMo3", "space_group": "P2/m", "property": "phonon-limited electrical resistivity", "method": {"name": "Harmonic phonons and their coupling to the electrons by linear response in PBEsol, with spin–orbit coupling, and then the Boltzmann equation, whose result our own script scales to the converged plasma energy", "program": "dft", "known_error": "In our tests on 16 heavy metals it gave 0.6 to 1.3 times the measured resistivities, and typically 0.85 times."}, "notes": ["W and Mo are ordered here on sites with like surroundings, over which a real sample may mix them at random. The resistivity is the ordered model's. Scattering by disorder is left out, and can far outweigh the phonons', so the disordered alloy's may be many times higher.", "The mesh of phonons stands for a supercell 11 Å wide. The electrons' smearing of 0.4 eV, with which the phonons were calculated, can hide a weak charge-density wave. For the sums over the Fermi surface, the phonons and their coupling were interpolated onto a much denser mesh.", "The resistivity that is given without an axis is the inverse of the conductivity's mean over directions, the mean free path is a mean too, and the plasma energy a root mean square.", "The mean free path isn't scaled to the converged plasma energy, and its convergence with the mesh for the Fermi surface wasn't checked. With an eighth of the points on the mesh for the Fermi surface, the resistivity comes out within 1%, and the wire's differs by under 1%. The full mesh's density of states is within 3% of the converged one. The phonons' own mesh wasn't refined. At q = (0, 0, 0.5), q = (0, 0.5, 0.5), q = (0.5, 0, −0.5) and q = (0.5, 0.5, −0.5) in the reciprocal axes of the cell that is given, where a distortion would double the primitive cell, the phonons are merely interpolated, so an instability there could be missed.", "In our tests on 19 superconductors, which were without spin–orbit coupling, λ in PBEsol missed the value inferred from experiment by a factor of 1.4 on average.", "It's in PBEsol since we don't run r²SCAN's linear response with spin–orbit coupling."], "caution": "Some of these results are doubtful; see the notes after them.", "values": {"resistivity_300K_microohm_cm": 5.8, "principal_resistivity_300K_microohm_cm": [5.6, 5.9, 6.0], "directions_of_principal_resistivity": ["at 36° to a", "at 46° to c", "along b"], "resistivity_rise_300K_percent_per_K": 0.38, "resistivity_77K_microohm_cm": 0.65, "resistivity_of_8nm_wire_along_best_of_three_axes_300K_microohm_cm": 12, "current_weighted_mean_free_path_300K_nm": 13, "drude_lifetime_300K_fs": 13, "electronic_thermal_conductivity_by_wiedemann_franz_300K_W_per_m_K": 130, "plasma_energy_eV": 8.0, "principal_plasma_energy_eV": [7.8, 8.0, 8.2], "directions_of_principal_plasma_energy": ["along b", "at 37° to c", "at 27° to a"], "root_mean_square_fermi_speed_1e6_m_per_s": 0.84, "states_of_both_spins_at_fermi_level_per_eV_per_atom": 0.53, "electron_phonon_coupling_lambda": 0.38, "transport_electron_phonon_coupling": 0.35, "phonon_energy_below_which_half_of_the_transport_coupling_lies_meV": 23, "phonon_energy_below_which_half_of_the_resistivity_at_77K_lies_meV": 22}, "structure": {"cell": {"a": 2.733, "b": 4.462, "c": 5.234, "beta": 100.05}, "sites": [["W", "1a", 0, 0, 0], ["Mo", "1g", 0.5, 0, 0.5], ["Mo", "2n", 0.2522, 0.5, 0.7503]], "relaxed_in": "r²SCAN", "starting_structure": "a calculated one from the Alexandria database"}, "ground_state": {"method": "r²SCAN", "program": "dft", "energy_above_hull_meV_per_atom": 4, "magnetic_order": "none"}, "notes_on_the_results": {"notes": ["The values aren't for the structure given, but for the one to which it relaxes again in PBEsol without spin–orbit coupling, where its volume is 1.8% smaller.", "In μΩ cm, the resistivity is 1207 times the transport coupling, λ_tr, over the square of the plasma energy in eV, times 0.93 for how fully 300 K excites the phonons, and times 0.95 for the rest: the current favours the states that scatter least, and the bands change within kT of the Fermi level. The rise with temperature and the value at 77 K are by Ziman's formula, which at 77 K lay 10 to 80% above the full Boltzmann equation in our tests.", "The wire is a square one along a, the best of three directions at right angles, whose walls scatter every electron diffusely. Wires in other directions may differ: in our two tests on cubic metals, they gave up to 7% more in NiAl, and about twice as much in ReO₃."]}, "run_times": {"this_property": ["PBEsol single point (4 atoms, 160 k-points): 5 s on 4 vCPUs (AMD EPYC).", "PBEsol relaxation (4 atoms, 588 k-points, 6 steps): 11 s on 4 vCPUs (Intel Xeon).", "PBEsol relaxation (4 atoms, 3,420 k-points, 7 steps): 17 s on 16 vCPUs (AMD EPYC).", "PBEsol+SOC DFPT electron–phonon coupling with its ground state, Boltzmann resistivity and Eliashberg equations (4 atoms, 648 k-points, 24-point q-mesh, 12,288-point fine k- and q-mesh): 2.0 h on 60 vCPUs (Intel Xeon).", "Together these used 119 vCPU-hours."]}}